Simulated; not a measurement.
{"material": "amorphous Si₉₂B₈ oxynitride with 92% N", "nominal_atomic_percent": {"B": 3.42, "N": 52.73, "O": 4.58, "Si": 39.27}, "how_its_cells_were_made": "The learned potential PET-MAD-S 1.6 cooled 6 melts of about 100 atoms (starting temperature 4000 to 4400 K) at 110 to 120 K/ps, with its pressure corrected to DFT's, to 45% of their starting temperature, and then to 300 K in a few ps. VASP, in r²SCAN+rVV10 without spin, then relaxed each glass's atoms and volume at 0 K. Springs kept the hot anions from pairing. So fast a quench leaves more disorder than a real glass has, and the composition may really crystallise or unmix.", "cell": "Number 1 of 6. One cell's values scatter about the glass's.", "atoms_in_the_cell": {"B": 3, "N": 53, "O": 5, "Si": 40}, "structure": {"method": "A learned potential's quench, last relaxed in r²SCAN+rVV10 by our DFT code.", "cubic_cell_side_angstrom": 10.464, "positions_angstrom": {"B": [[7.12, 7.32, 9.81], [9.58, 5.05, 7.33], [5.26, 5.12, 2.52]], "N": [[7.49, 7.2, 2.62], [1.38, 10.0, 2.78], [9.61, 10.05, 8.76], [8.48, 4.57, 3.53], [6.94, 0.21, 8.05], [1.78, 7.23, 2.76], [3.68, 2.79, 1.32], [5.9, 0.33, 5.32], [1.99, 4.1, 3.05], [2.7, 6.39, 5.08], [1.29, 8.46, 6.81], [2.59, 8.61, 8.82], [0.62, 0.05, 5.29], [5.43, 1.2, 1.79], [9.21, 6.43, 7.34], [1.97, 0.64, 8.04], [9.12, 4.05, 6.39], [0.12, 7.46, 9.44], [2.9, 0.27, 0.59], [10.41, 2.7, 4.46], [7.68, 0.95, 0.29], [2.46, 1.72, 4.28], [7.22, 9.62, 2.47], [4.89, 8.05, 2.02], [6.8, 2.44, 6.22], [5.49, 8.21, 4.62], [4.99, 2.65, 4.13], [7.82, 8.69, 10.29], [5.72, 5.63, 3.79], [7.4, 6.5, 5.33], [10.24, 4.76, 8.63], [4.81, 6.35, 6.76], [0.82, 2.0, 1.83], [1.46, 4.31, 0.28], [9.16, 1.33, 6.76], [7.54, 1.92, 3.19], [4.35, 9.14, 7.07], [0.77, 9.98, 0.04], [8.87, 9.0, 6.32], [6.14, 4.02, 2.0], [10.31, 2.04, 9.76], [9.81, 8.49, 1.47], [5.61, 7.47, 9.54], [7.92, 6.22, 9.79], [0.48, 5.35, 4.81], [3.05, 4.04, 5.8], [4.19, 1.75, 6.8], [0.04, 8.08, 4.3], [5.25, 9.99, 10.32], [8.91, 3.33, 0.98], [3.94, 5.48, 1.92], [2.17, 5.89, 8.01], [3.07, 7.88, 0.54]], "O": [[7.94, 2.84, 8.69], [6.81, 7.95, 7.37], [4.32, 1.78, 9.36], [2.29, 3.26, 8.39], [3.24, 9.72, 4.86]], "Si": [[3.72, 2.53, 5.28], [5.0, 2.72, 2.37], [5.26, 7.72, 7.84], [1.31, 2.59, 3.35], [9.82, 8.88, 10.14], [1.46, 4.55, 8.96], [8.16, 8.42, 1.65], [5.64, 6.6, 5.22], [6.85, 10.2, 9.78], [1.43, 0.49, 1.38], [8.55, 10.29, 7.44], [8.58, 2.27, 10.09], [4.79, 9.49, 5.42], [4.35, 1.11, 0.44], [6.44, 1.85, 4.6], [2.4, 9.24, 10.35], [2.62, 9.51, 7.43], [7.8, 3.5, 2.35], [1.21, 6.86, 4.37], [8.11, 7.43, 6.54], [2.13, 4.79, 4.59], [3.23, 5.67, 6.6], [8.21, 2.78, 7.08], [7.46, 5.93, 3.74], [0.57, 8.48, 2.68], [4.79, 8.38, 0.31], [0.02, 8.96, 5.76], [0.49, 0.61, 9.07], [9.65, 4.26, 4.76], [6.18, 8.34, 3.05], [3.36, 7.13, 2.03], [5.87, 1.1, 6.89], [9.4, 6.25, 9.08], [2.8, 4.2, 1.48], [7.04, 0.76, 1.95], [3.18, 1.91, 8.2], [0.2, 3.11, 0.63], [2.02, 0.09, 4.26], [1.43, 7.47, 8.28], [10.23, 1.43, 5.51]]}}, "density": {"method": "The volume that VASP's r²SCAN+rVV10 gave after the learned potential's quench.", "known_error": "It was 4% from the measured density (root mean square) in 45 oxide glasses and dense films.", "g_per_cm3": 2.87}, "thermal_conductivity": {"method": "Calculated by the harmonic theory of Allen and Feldman, in r²SCAN+rVV10 without spin, by our plane-wave PAW DFT code. That relaxed the cell's atoms again at its volume, to 0.003 eV/Å, and found its force constants by perturbation theory, at 500 eV and Γ. They were interpolated to 4×4×4 wavevectors, with the long-ranged forces of the Born charges. A mode's diffusivity sums its couplings to the others by the heat flux, and we gave that sum's delta function a Gaussian's standard deviation of 1.9 meV, which is four spacings of the lower half of the modes. The modes have Bose–Einstein statistics, and the structure is frozen at every temperature. Anharmonicity, the long free paths of sound waves, any electrons' heat and a film's interfaces are left out.", "known_error": "It usually reads low, and it failed its check on films. For about 55 bulk oxide glasses at room temperature, it gave a median 0.8 of the measured value, and 0.65 to 1.1 for eight in ten. About a quarter of those were measured as diffusivities, which we multiplied by our own heat capacities. For 19 oxide and nitride films the median was 0.8 too, but that range was 0.5 to 1.6, and it predicted the changes between one laboratory's films no better than assuming none. In–Zn and In–Ga–Zn oxides read 0.45 to 0.75, and no oxide of Hf or Zr could be checked. Other temperatures are nearly unchecked, and the cold values can be much lower still, as Si₃N₄'s was at 100 K.", "cautions": ["Some of these results are doubtful; see the notes after them."], "at_300_k_w_per_m_k": 1.35, "along_x_y_and_z_at_300_k_w_per_m_k": [1.38, 1.29, 1.4], "by_temperature_w_per_m_k": {"100 K": 0.47, "150 K": 0.779, "200 K": 1.02, "250 K": 1.21, "300 K": 1.35, "400 K": 1.55, "500 K": 1.67, "600 K": 1.74}, "notes_on_the_results": {"cautions": ["In this cell, halving or doubling the Gaussian changes the value at 100 K by 20%."]}}, "dielectric_response": {"method": "Perturbation theory in r²SCAN+rVV10 by our DFT code, on a shifted 2×2×2 mesh, with the ions' part from the harmonic modes at Γ. One soft mode can dominate that part in a cell.", "known_error": "These weren't themselves checked against measurements. In 356 oxide cells both constants were a median 2% above those of a method in VASP, whose static constant erred by about 25% against measured oxides. That one was 1.6 to 1.8 times too high for five of nine films with much La or Zr, and only 0.4 to 0.6 of the four highest measured constants, those of Nb₂O₅, SrTa₂O₆, LaLuO₃ and a bismuth borate.", "electronic_dielectric_constant": 3.84, "static_dielectric_constant": 7.45, "mean_born_charges_e": {"B": 2.11, "N": -2.38, "O": -2.1, "Si": 3.25}}, "run_times": ["r²SCAN+rVV10 relaxation, perturbation theory with a field and Allen–Feldman sums in our DFT code (101 atoms): 326 s on 16 vCPUs (AMD EPYC)."]}